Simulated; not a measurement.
{"formula": "Mg5CrS6", "space_group": "C2/m", "property": "infrared spectrum", "method": {"name": "r²SCAN, from the harmonic vibrations at Γ and the Born charges, with those charges from Berry phases, and with the electronic permittivity in PBEsol+U (U = 2.8 eV on Cr)", "program": "dft", "known_error": "In our tests of r²SCAN on 200 measured infrared and Raman lines of 41 crystals, half of the frequencies were within 1.6% and nine in ten within 7%, soft ones worst, but no intensity was compared with a measurement; none of those tests was on a magnet."}, "notes": ["By symmetry, the optical modes are 7Ag + 8Bg, seen in Raman spectra alone; and 7Au + 11Bu, seen in infrared spectra alone.", "Only a few kinds of bond are examined in naming a mode's motion, so it may also stretch others.", "The lines are at their harmonic, transverse frequencies, and a negative one is imaginary. Stability away from Γ wasn't calculated. Intensities are areas, averaged over directions and for a mole of the formula as it's written. A relative one has the largest as 100, and is null where symmetry forbids the line. Brackets give the direction of the field that is absorbed. Only the main shares of the kinetic energy are given.", "The remaining notes are on the crystal's structure and ground state.", "r²SCAN can choose the wrong magnetic order, or give one to a crystal that really has none.", "r²SCAN puts the magnetic metals Cr, Fe and Co too low in energy beside many of their compounds, so this crystal's energy above the hull may be too high."], "caution": "Some of these results are doubtful; see the notes after them.", "values": {"infrared_active_lines": 18, "strongest_line_cm-1": null, "as_calculated_for_the_unstable_structure": {"strongest_line_cm-1": 225, "its_intensity_km_per_mol": 1702, "total_intensity_km_per_mol": 6466, "highest_polar_longitudinal_frequency_cm-1": 393, "lines": [{"frequency_cm-1": -43, "symmetry": "Bg", "relative_intensity": null, "raman_active": true, "kinetic_energy": "S 96%", "motion": "stretches Cr–S and Mg–S"}, {"frequency_cm-1": 149, "symmetry": "Bu (⊥ b)", "relative_intensity": 0, "raman_active": false, "kinetic_energy": "Cr 72%, Mg 21%", "motion": "stretches Cr–S"}, {"frequency_cm-1": 149, "symmetry": "Au (∥ b)", "relative_intensity": 0, "raman_active": false, "kinetic_energy": "Cr 73%, Mg 15%", "motion": "stretches Cr–S"}, {"frequency_cm-1": 167, "symmetry": "Bu (⊥ b)", "relative_intensity": 4, "raman_active": false, "kinetic_energy": "Mg 66%, S 31%"}, {"frequency_cm-1": 172, "symmetry": "Bg", "relative_intensity": null, "raman_active": true, "kinetic_energy": "S 59%, Mg 41%"}, {"frequency_cm-1": 173, "symmetry": "Bu (⊥ b)", "relative_intensity": 0, "raman_active": false, "kinetic_energy": "Cr 39%, Mg 36%, S 25%"}, {"frequency_cm-1": 178, "symmetry": "Ag", "relative_intensity": null, "raman_active": true, "kinetic_energy": "Mg 76%, S 24%"}, {"frequency_cm-1": 180, "symmetry": "Bu (⊥ b)", "relative_intensity": 13, "raman_active": false, "kinetic_energy": "Mg 59%, S 29%"}, {"frequency_cm-1": 184, "symmetry": "Bg", "relative_intensity": null, "raman_active": true, "kinetic_energy": "Mg 75%, S 25%"}, {"frequency_cm-1": 184, "symmetry": "Au (∥ b)", "relative_intensity": 9, "raman_active": false, "kinetic_energy": "Mg 76%, S 19%"}, {"frequency_cm-1": 190, "symmetry": "Bg", "relative_intensity": null, "raman_active": true, "kinetic_energy": "Mg 68%, S 32%"}, {"frequency_cm-1": 198, "symmetry": "Ag", "relative_intensity": null, "raman_active": true, "kinetic_energy": "S 99%"}, {"frequency_cm-1": 210, "symmetry": "Bg", "relative_intensity": null, "raman_active": true, "kinetic_energy": "Mg 59%, S 41%", "motion": "stretches Mg–S"}, {"frequency_cm-1": 212, "symmetry": "Bu (⊥ b)", "relative_intensity": 6, "raman_active": false, "kinetic_energy": "S 62%, Mg 37%"}, {"frequency_cm-1": 223, "symmetry": "Au (∥ b)", "relative_intensity": 29, "raman_active": false, "kinetic_energy": "S 48%, Mg 47%"}, {"frequency_cm-1": 225, "symmetry": "Bu (⊥ b)", "relative_intensity": 100, "raman_active": false, "kinetic_energy": "Mg 55%, S 44%", "motion": "stretches Mg–S"}, {"frequency_cm-1": 234, "symmetry": "Au (∥ b)", "relative_intensity": 79, "raman_active": false, "kinetic_energy": "S 55%, Mg 45%", "motion": "stretches Mg–S"}, {"frequency_cm-1": 240, "symmetry": "Bu (⊥ b)", "relative_intensity": 23, "raman_active": false, "kinetic_energy": "Mg 74%, S 25%", "motion": "stretches Mg–S"}, {"frequency_cm-1": 243, "symmetry": "Ag", "relative_intensity": null, "raman_active": true, "kinetic_energy": "S 61%, Mg 39%"}, {"frequency_cm-1": 245, "symmetry": "Au (∥ b)", "relative_intensity": 4, "raman_active": false, "kinetic_energy": "Mg 51%, S 47%"}, {"frequency_cm-1": 251, "symmetry": "Ag", "relative_intensity": null, "raman_active": true, "kinetic_energy": "S 64%, Mg 36%"}, {"frequency_cm-1": 255, "symmetry": "Bg", "relative_intensity": null, "raman_active": true, "kinetic_energy": "S 77%, Mg 23%", "motion": "stretches Mg–S"}, {"frequency_cm-1": 264, "symmetry": "Bu (⊥ b)", "relative_intensity": 51, "raman_active": false, "kinetic_energy": "S 61%, Mg 28%", "motion": "stretches Mg–S"}, {"frequency_cm-1": 268, "symmetry": "Bu (⊥ b)", "relative_intensity": 46, "raman_active": false, "kinetic_energy": "Mg 44%, S 42%", "motion": "stretches Mg–S"}, {"frequency_cm-1": 271, "symmetry": "Au (∥ b)", "relative_intensity": 1, "raman_active": false, "kinetic_energy": "S 86%"}, {"frequency_cm-1": 271, "symmetry": "Bg", "relative_intensity": null, "raman_active": true, "kinetic_energy": "Mg 96%", "motion": "stretches Mg–S"}, {"frequency_cm-1": 284, "symmetry": "Ag", "relative_intensity": null, "raman_active": true, "kinetic_energy": "S 64%, Mg 36%", "motion": "stretches Mg–S"}, {"frequency_cm-1": 290, "symmetry": "Ag", "relative_intensity": null, "raman_active": true, "kinetic_energy": "S 88%", "motion": "stretches Mg–S"}, {"frequency_cm-1": 294, "symmetry": "Au (∥ b)", "relative_intensity": 0, "raman_active": false, "kinetic_energy": "S 82%, Mg 18%", "motion": "stretches Mg–S"}, {"frequency_cm-1": 300, "symmetry": "Bu (⊥ b)", "relative_intensity": 10, "raman_active": false, "kinetic_energy": "S 66%, Mg 25%", "motion": "stretches Mg–S"}, {"frequency_cm-1": 304, "symmetry": "Ag", "relative_intensity": null, "raman_active": true, "kinetic_energy": "S 100%"}, {"frequency_cm-1": 315, "symmetry": "Bg", "relative_intensity": null, "raman_active": true, "kinetic_energy": "S 66%, Mg 34%", "motion": "stretches Mg–S"}, {"frequency_cm-1": 344, "symmetry": "Bu (⊥ b)", "relative_intensity": 3, "raman_active": false, "kinetic_energy": "Mg 90%"}]}}, "structure": {"cell": {"a": 6.326, "b": 11.064, "c": 6.323, "beta": 108.52}, "sites": [["Mg", "2a", 0, 0, 0], ["Mg", "4g", 0, 0.333, 0], ["Mg", "4h", 0, 0.1685, 0.5], ["Cr", "2d", 0, 0.5, 0.5], ["S", "4i", 0.2589, 0, 0.7412], ["S", "8j", 0.2544, 0.3337, 0.7524]], "relaxed_in": "r²SCAN", "starting_structure": "a calculated one from the Alexandria database"}, "ground_state": {"method": "r²SCAN", "program": "dft", "energy_above_hull_meV_per_atom": 34, "magnetic_order": "antiferromagnetic"}, "notes_on_the_results": {"notes": ["HSE06 gave no electronic permittivity. The response to a field didn't converge with the k-points of our usual mesh, and no finer one was run. So PBEsol stood in for HSE06, with a U of 2.8 eV on Cr. In our tests PBEsol+U's value was 8 to 34% above HSE06's in seven magnets, and 81% in one with a narrow gap, so it doesn't compare well with another crystal's in HSE06.", "No line or strength counts as a value, since the structure is unstable.", "The Born charges, as means over directions and each element's atoms, are 2.36 for Mg, 1.93 for Cr and −2.29 for S.", "An imaginary frequency means that in r²SCAN the crystal would distort along that vibration. Moving the atoms along the vibration at 43i cm⁻¹ would lower the space group to P-1.", "The remaining notes are on the crystal's structure and ground state.", "Without a U, the gap in r²SCAN of a compound with moments on an open d shell can be several times too narrow."]}, "run_times": {"this_property": ["r²SCAN finite-difference Γ-point phonons with their ground state (24 atoms, 90 k-points, spin-polarised): 25 min on 16 vCPUs (Intel Xeon).", "r²SCAN single point with Berry-phase polarisation, 21 runs (24 atoms, 150 k-points, spin-polarised): 28 s to 3.0 min each on 16 vCPUs, summing to 29 min.", "HSE06 single point (24 atoms, 24 k-points, spin-polarised): 62 s on 16 vCPUs (Intel Xeon).", "HSE06 DFPT permittivity and Born charges with their ground state (24 atoms, 24 k-points, spin-polarised): 47 min on 32 vCPUs (Intel Xeon).", "PBEsol+U single point, 4 runs (24 atoms, spin-polarised): from 12 s (24 k-points) to 16 s (12 k-points, light settings) on 4 vCPUs, summing to 57 s.", "PBEsol+U single point (24 atoms, 90 k-points, spin-polarised): 14 s on 16 vCPUs (Intel Xeon).", "PBEsol+U search for the lowest filling of the orbitals, 2 runs (24 atoms, 9 k-points, spin-polarised, light settings): 19 s to 1.9 min each on 4 vCPUs (Intel Xeon).", "PBEsol+U single point with band energies, 3 runs (24 atoms, 90 k-points, spin-polarised): from 20 s (bands at 10 k-points) to 79 s (bands at 114 k-points) on 16 vCPUs (Intel Xeon), summing to 2.2 min.", "PBEsol+U DFPT permittivity and Born charges with their ground state (24 atoms, 60 k-points, further k-points of its own for the field's response, spin-polarised): 1.8 min on 16 vCPUs (Intel Xeon).", "Together these used 41 vCPU-hours."]}}